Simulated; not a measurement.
{"formula": "Sc2MnSi3", "space_group": "P6_3/mmc", "property": "magnetic ground state among collinear orders", "method": {"name": "r²SCAN", "program": "dft", "known_error": "On metals of V to Ni other than oxides and halides in our tests, it told rightly whether a magnet has a net moment or is an antiferromagnet in 82 of 96, made strong magnets' net moments 14% too large on average, and gave moments to 13 of 22 that have no magnetic order. Its competing phases and elements may have used any of our builds. Put on one zero, their energies agreed within 0.13 meV per atom in nine of ten, but about one magnetic run in fifty ended in another state."}, "notes": ["The moments are spins alone, and a site's is that within a sphere whose radius is about 0.4 of its atom's shortest bond.", "Moments that are too large can reverse the polarisation's sign, as they do in iron.", "In our tests r²SCAN made most magnetic metals' net moments too large, a few by over half. A weak moment can be several times too large, and even a large one may not be real."], "caution": "Some of these results are doubtful; see the notes after them.", "structure": {"cell": {"a": 5.139, "c": 7.914}, "sites": [["Sc", "4f", "1/3", "2/3", 0.0576], ["Mn", "2a", 0, 0, 0], ["Si", "6h", 0.8324, 0.6648, 0.25]], "relaxed_in": "r²SCAN", "starting_structure": "a calculated one from the Open Quantum Materials Database"}, "values": {"magnetic_order": "ferrimagnetic", "kind_of_order_is_decided_in_this_method": true, "net_moment_μB_per_formula_unit": 0.68, "magnetisation_T": 0.087, "site_moments_μB": {"Sc": [0.31, 0.09], "Mn": [2.5, -2.43]}, "spin_polarisation_at_fermi_level_percent": -5, "list_of_orders": [{"order": "the ground state's order (spins opposed in all of the Mn–Sc pairs at 2.97 Å, none of the Sc–Sc pairs at 3.07 Å and all of the Mn–Mn pairs at 3.92 Å)", "energy_meV_per_magnetic_atom": -50}, {"order": "spins opposed in all of the Mn–Mn pairs at 3.92 Å (0.1 μB on Sc)", "energy_meV_per_magnetic_atom": -22}, {"order": "spins opposed in 2/3 of the Mn–Sc pairs at 2.97 Å, 2/3 of the Sc–Sc pairs at 3.07 Å and none of the Mn–Mn pairs at 3.92 Å (1.0 μB on Mn)", "energy_meV_per_magnetic_atom": -11.1}, {"order": "parallel spins (0.1 μB on Mn)", "energy_meV_per_magnetic_atom": 0}]}, "ground_state": {"method": "r²SCAN", "program": "dft", "energy_above_hull_meV_per_atom": 98}, "notes_on_the_results": {"notes": ["By their coarse meshes of k-points, the list's energies can be several meV off.", "The polarisation is averaged over about 0.1 eV, and is negative since it favours the minority spin.", "Spins are opposed in all of the Mn–Mn pairs at 3.96 Å and in none at 5.14 Å.", "This is the lowest state found from 16 collinear starts. The list's distances and energies, per Mn, are from rougher runs with fewer k-points, on the structure relaxed from parallel spins. With the two compared states relaxed and with the full k-points, this state lies 83 meV per Mn below parallel spins. The list leaves out further states, from +5.8 up."]}}